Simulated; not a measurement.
{"formula": "C6H3N2SBr", "space_group": "P-1", "property": "band gap under pressure", "method": {"name": "r²SCAN+rVV10, from cells of slightly less and more volume with the shape and atoms relaxed, at 0 K", "program": "dft", "known_error": "In our tests of r²SCAN on nine mostly stiff crystals without moments, the gap's dE/d ln V was on average 1.0 eV from the measured one and its dE/dP 7 meV per GPa, though a soft crystal's error per GPa can be many times that."}, "notes": ["Its molecules, chains or layers are only weakly bound to one another, so the modulus, and any slope per GPa, is rough.", "The remaining notes are on the crystal's structure and ground state.", "In a crystal of molecules, the gap in r²SCAN+rVV10 was typically 35 to 45% narrower than by G₀W₀ in our tests."], "values": {"gap_slope_with_pressure_meV_per_GPa": -94.7, "gap_slope_with_log_volume_eV": 1.13, "least_direct_gap_slope_with_log_volume_eV": 1.01, "hydrostatic_bulk_modulus_GPa": 11.9}, "structure": {"cell": {"a": 6.982, "b": 7.142, "c": 7.582, "alpha": 68.84, "beta": 76.25, "gamma": 69.36}, "sites": [["C", "2i", 0.1661, 0.0702, 0.2378], ["C", "2i", 0.1914, 0.2553, 0.0927], ["C", "2i", 0.2012, 0.8892, 0.1953], ["C", "2i", 0.2539, 0.2609, 0.9057], ["C", "2i", 0.2625, 0.8874, 0.0043], ["C", "2i", 0.2908, 0.0762, 0.8589], ["H", "2i", 0.1224, 0.0733, 0.3839], ["H", "2i", 0.1641, 0.3949, 0.1322], ["H", "2i", 0.2769, 0.4016, 0.7961], ["N", "2i", 0.3053, 0.7253, 0.9374], ["N", "2i", 0.3563, 0.0499, 0.6852], ["S", "2i", 0.378, 0.8088, 0.7125], ["Br", "2i", 0.1789, 0.6375, 0.3869]], "relaxed_in": "r²SCAN+rVV10", "starting_structure": "a measured one from the Crystallography Open Database"}, "ground_state": {"method": "r²SCAN+rVV10", "program": "dft", "energy_above_hull_meV_per_atom": 332, "band_gap_eV": 2.56, "magnetic_order": "none"}, "notes_on_the_results": {"notes": ["With 2% less and more volume (steps of 0.02 in ln V), and the shape and atoms relaxed, the pressure changes by +0.26 and −0.22 GPa, which is a bulk modulus of 11.9 GPa. Each 1% of volume changes a by 0.43%, b by 0.24% and c by 0.26%, and the angles too.", "The r²SCAN+rVV10 gap changes by −23 meV when squeezed and by +22 meV when stretched, so dE/d ln V is 1.13 eV and dE/dP is −94.7 meV per GPa.", "The least direct gap changes by −21 meV when squeezed and by +20 meV when stretched, so its dE/d ln V is 1.01 eV and its dE/dP is −85.2 meV per GPa."]}, "run_times": {"this_property": ["r²SCAN+rVV10 relaxation in a fixed cell, 11 runs (26 atoms, 120 k-points): from 18 s (2 steps) to 73 s (7 steps) on 16 vCPUs (Intel Xeon), summing to 7.2 min.", "r²SCAN+rVV10 single point with band energies, 3 runs (26 atoms, 36 k-points, bands at 38 k-points): 8 to 16 s each on 16 vCPUs (Intel Xeon), summing to 33 s.", "Together these used 2.1 vCPU-hours."]}}